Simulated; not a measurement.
{"formula": "BiMn2O2(AsO4)", "space_group": "Pnma", "property": "dielectric response", "method": {"name": "r²SCAN+U (U = 1.7 eV on Mn) finite displacements for the vibrations and the Born charges, by forces and Berry phases, and HSE06 perturbation theory for the electronic permittivity, at 0 K, in its magnetic order", "program": "dft", "known_error": "In our tests of this method on magnetic insulators in which HSE06 gave a value, most of them with a U, the electronic permittivity was typically 5% from the measured one (12 crystals, whose mean errors reached 10%), and the static one typically 7% (15, many measured at room temperature, whose mean errors reached 21%)."}, "notes": ["Perturbation theory here doesn't take r²SCAN with spin, so the electronic permittivity is HSE06's, on the same structure.", "The indices and the reflectance, at normal incidence, hold well below the gap and above the vibrations, and the polarisability is by Clausius and Mossotti's relation. A single permittivity is a mean over directions, and the single index and the reflectance follow from the mean electronic permittivity. The principal indices are listed lowest first, and the birefringence is their spread.", "Tensors have x along a and y in the plane of a and b, and a Born tensor is that of the atom at its site's listed position, with a row for each direction of the field. An element's sites are numbered in the structure's order.", "The listed frequencies are harmonic, at Γ and transverse, with each degenerate set given once, and a negative one is imaginary. Stability away from Γ wasn't calculated.", "The values leave out spin–orbit coupling.", "The remaining notes are on the crystal's structure and ground state.", "In our tests on oxides, the gap in r²SCAN with a U missed measured ones by 0.5 eV on average, and was about as often too wide as too narrow.", "With spin–orbit coupling a gap in r²SCAN+U is usually too narrow, so it needn't be nearer the real one than the gap without.", "r²SCAN+U can choose the wrong magnetic order, or give one to a crystal that really has none."], "caution": "The crystal's structure or ground state is in some doubt; see the notes after the results.", "values": {"static_permittivity": null, "electronic_permittivity": 3.76, "ionic_permittivity": null, "refractive_index": 1.94, "principal_refractive_indices": [1.884, 1.928, 2.005], "birefringence": 0.121, "reflectance_below_the_gap": 0.102, "electronic_polarisability_Å3_per_formula_unit": 16.0, "static_permittivity_tensor": null, "electronic_permittivity_tensor": [[3.55, 0, 0], [0, 4.02, 0], [0, 0, 3.72]], "born_charges_e": [{"site": "Bi", "mean": 3.63, "tensor": [[2.93, 0, 0.74], [0, 4.85, 0], [0.61, 0, 3.11]]}, {"site": "Mn1", "mean": 2.44, "tensor": [[2.36, 0, 0.57], [0, 2.24, 0], [0.49, 0, 2.72]]}, {"site": "Mn2", "mean": 2.46, "tensor": [[1.99, 0, -0.37], [0, 2.53, 0], [-0.4, 0, 2.88]]}, {"site": "As", "mean": 3.57, "tensor": [[3.57, 0, 0.4], [0, 3.8, 0], [0.07, 0, 3.35]]}, {"site": "O1", "mean": -1.9, "tensor": [[-1.97, 0, -0.16], [0, -1.18, 0], [0.08, 0, -2.54]]}, {"site": "O2", "mean": -1.92, "tensor": [[-2.18, 0, -0.72], [0, -1.74, 0], [-0.73, 0, -1.83]]}, {"site": "O3", "mean": -2.2, "tensor": [[-1.76, 0.21, -0.06], [0.85, -2.83, 0.08], [-0.03, 0.18, -2.02]]}, {"site": "O4", "mean": -1.94, "tensor": [[-1.59, 0.54, 0.02], [0.59, -2.42, -0.11], [0.06, -0.16, -1.82]]}], "infrared_active_frequencies_cm-1": [-36, 58, 65, 69, 89, 92, 112, 119, 130, 151, 152, 175, 177, 186, 203, 208, 219, 240, 241, 265, 265, 266, 310, 329, 337, 339, 355, 372, 372, 383, 397, 397, 479, 482, 494, 507, 559, 562, 771, 805, 827, 832, 833, 857, 871], "permittivity_that_each_adds": null, "other_optical_frequencies_cm-1": [-13, 37, 55, 60, 67, 74, 75, 86, 104, 106, 110, 112, 115, 116, 117, 119, 122, 126, 134, 135, 142, 145, 149, 151, 161, 167, 195, 201, 217, 218, 229, 231, 250, 252, 261, 263, 271, 302, 304, 326, 328, 335, 337, 347, 349, 353, 354, 356, 358, 363, 390, 394, 396, 400, 430, 444, 444, 455, 479, 505, 509, 519, 521, 771, 784, 784, 809, 833, 835, 839, 859, 900], "highest_polar_longitudinal_frequency_cm-1": 901}, "structure": {"cell": {"a": 12.355, "b": 5.5, "c": 8.226}, "sites": [["Bi", "4c", 0.0911, 0.25, 0.0165], ["Mn", "4c", 0.3984, 0.25, 0.1929], ["Mn", "4c", 0.4084, 0.25, 0.7926], ["As", "4c", 0.1975, 0.25, 0.4659], ["O", "4c", 0.2373, 0.25, 0.2694], ["O", "4c", 0.306, 0.25, 0.5881], ["O", "8d", 0.0074, 0.5041, 0.8349], ["O", "8d", 0.1212, 0.503, 0.4923]], "relaxed_in": "r²SCAN+U (U = 1.7 eV on Mn)", "starting_structure": "a calculated one from the Materials Cloud three-dimensional crystals database, as copied in the data set Massive Atomic Diversity"}, "ground_state": {"method": "r²SCAN+U", "program": "dft", "energy_above_hull_meV_per_atom": 4, "magnetic_order": "antiferromagnetic"}, "notes_on_the_results": {"notes": ["The static permittivity is too unsure to count as a result. A vibration at Γ is imaginary, at 36i cm⁻¹, so in r²SCAN+U the crystal would distort, unless zero-point motion or heat holds it. The ions' response holds only at a minimum. Moving the atoms along the vibration at 36i cm⁻¹ would lower the space group to Pna2_1. From the electrons and the real vibrations alone, the static permittivity would be 9.76 along a, 18.3 along b and 10.3 along c, with a mean of 12.8. That leaves out a polar vibration that came out imaginary or at zero, so a real crystal's value may be far higher for a field along that vibration's dipole.", "The lowest optical vibration's kinetic energy is 91% O, and the highest one's 82% O and 17% As.", "By site, the lowest vibration's kinetic energy is 54% O4, 20% O2 and 17% O1.", "The structure's symmetry forbids piezoelectricity.", "For comparison, the crystal was relaxed again and calculated wholly in PBEsol, with a U of 3.9 eV on Mn. Its volume there is 0.1% smaller. Its gap on the k-mesh is then 2.06 eV. That gives a mean electronic permittivity of 4.30 and no firm static one, with the lowest vibration at 51i cm⁻¹. That relaxation, and any run in PBEsol with phonons or Berry phases, count in this record's times, but not in its values.", "The remaining notes are on the crystal's structure and ground state.", "The ground state's band edges weren't searched for again with spin–orbit coupling, so its gap with that may be too wide."]}, "run_times": {"this_property": ["r²SCAN+U finite-difference Γ-point phonons with their ground state (40 atoms, 36 k-points, spin-polarised): 33 min on 16 vCPUs (AMD EPYC).", "r²SCAN+U single point with Berry-phase polarisation, 37 runs (40 atoms, 72 k-points, spin-polarised): 37 s to 1.9 min each on 16 vCPUs (AMD EPYC), summing to 46 min.", "HSE06 single point (40 atoms, 12 k-points, spin-polarised): 75 s on 16 vCPUs (AMD EPYC).", "HSE06 DFPT permittivity and Born charges with their ground state (40 atoms, 12 k-points, further k-points of its own for the field's response, spin-polarised): 20 min on 32 vCPUs (AMD EPYC).", "PBEsol+U single point (40 atoms, 16 k-points, spin-polarised): 34 s on 4 vCPUs (AMD EPYC).", "PBEsol+U single point (40 atoms, 105 k-points, spin-polarised): 32 s on 16 vCPUs (AMD EPYC).", "PBEsol+U relaxation (40 atoms, 16 k-points, spin-polarised, 6 steps): 26 s on 16 vCPUs (AMD EPYC).", "PBEsol+U single point with band energies, 2 runs (40 atoms, 105 k-points, spin-polarised): 52 s (bands at 32 k-points) and 59 s (bands at 73 k-points) on 16 vCPUs (AMD EPYC).", "PBEsol+U DFPT Γ-point phonons, permittivity and Born charges with their ground state (40 atoms, 36 k-points, further k-points of its own for the field's response, spin-polarised): 11 min on 16 vCPUs (AMD EPYC).", "Together these used 36 vCPU-hours."]}}